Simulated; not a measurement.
{"formula": "Ba8NiAu2Zn", "space_group": "P2/m", "property": "orbital make-up of the electronic states", "method": {"name": "r²SCAN, with Löwdin's projections of the states", "program": "our DFT code", "known_error": "In our tests on 61 crystals, our DFT code and VASP agreed within 0.05 eV on a centre and 1 point on a share nine times in ten, but another choice of orbitals often changes a share by 10 to 60% of itself, and typically moves a centre by 0.1 eV, or by 0.3 for an early metal's d and 0.7 for a metal's p."}, "notes": ["Our DFT code projects the states on free atoms' orbitals, made orthogonal by Löwdin's method, and our own script averages over energy, so counts and shares are approximate.", "The values leave out spin–orbit coupling."], "caution": "The crystal's structure or ground state is in some doubt; see the notes after the results.", "structure": {"cell": {"a": 7.67, "b": 9.694, "c": 7.806, "beta": 91.12}, "sites": [["Ba", "2m", 0.277, 0, 0.6958], ["Ba", "2n", 0.2896, 0.5, 0.6822], ["Ba", "4o", 0.2085, 0.2303, 0.184], ["Ni", "1a", 0, 0, 0], ["Au", "2l", 0.5, 0.246, 0.5], ["Zn", "1b", 0, 0.5, 0]], "relaxed_in": "r²SCAN", "starting_structure": "a calculated one from the Alexandria database"}, "values": {"filled_shells": null, "shares_at_the_fermi_level_percent": null}, "ground_state": {"method": "r²SCAN", "program": "our DFT code", "energy_above_hull_meV_per_atom": 65, "magnetic_order": "ferromagnetic", "kind_of_order_is_decided_in_this_method": false}, "notes_on_the_results": {"notes": ["A run for this analysis departs from the ground state's: a moment differs by 0.31 μB. So one of the two isn't converged, or they are in different states. For that reason its figures, which follow, don't count as the crystal's values. Filled states per atom, of the shells that this analysis covers, with their centre, and in brackets their mean energies around the 10% and the 90% mark: Ba 5p, 6.0 electrons at −14.55 eV (−14.78 to −14.37); Ni 3d, 9.2 electrons at −1.46 eV (−1.52 to −1.37); Au 5d, 9.9 electrons at −4.88 eV (−4.94 to −4.82); Zn 3d, 10.0 electrons at −7.45 eV (−7.47 to −7.43). Energies are from the Fermi level, and states are counted down to −12 eV, or −17 for Ba 5p and Zn 3d. A shell may have gaps between its marks, and a little weight in a distant band can pull either one far out.", "A run for this analysis departs from the ground state's: a moment differs by 0.31 μB. So one of the two isn't converged, or they are in different states. For that reason its figures, which follow, don't count as the crystal's values. States at the Fermi level, per eV and per atom of each element: Ba 5d 0.812, Ni 3d 0.139, Au 5d 0.020 and Zn 3d 0.003. So the states there are 67% Ba 5d, 1% Ni 3d and 31% in other orbitals. The d shell of Ba is wide enough to take in part of its neighbours' states, so its share can be too high. All the states, of both spins, per eV and atom: 0.806 at the Fermi level. Below it they average 0.710 over 0.3 eV and 1.109 over 1.5 eV, and above it 0.953 and 1.518. Within 1.5 eV of the Fermi level, and averaged over about 0.1 eV, that density is highest (4.10) at −1.45 eV, and stays above half of that from −1.58 to −1.38 eV, which reaches beyond those 1.5 eV. It is lowest (0.40) at −0.50 eV.", "The remaining notes are on the crystal's structure and ground state.", "The magnetic order is undecided, since no order with opposed spins was tried. DFT often gives a metal weak moments that the real one lacks, so this one's may not be real."]}, "run_times": {"this_property": ["Our DFT code, r²SCAN single point with density of states, 8 runs (12 atoms, 567-point k-mesh for the density of states, spin-polarised): from 4.5 min (100 k-points) to 17 min (294 k-points) on 16 vCPUs, summing to 82 min.", "Of these, the runs added for the analysis of the shells (methods run: r²SCAN) used 9.7 vCPU-hours.", "Of these, the runs added for the analysis of the Fermi level (methods run: r²SCAN) used 12 vCPU-hours.", "A calculation may also rest on runs that weren't added for it."]}}